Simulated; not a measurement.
{"formula": "IrCdTlH6", "space_group": "P312", "property": "refractive index and optical absorption", "method": {"name": "r²SCAN by independent particles, moved to HSE06's gap, without excitons, local fields, phonons or spin–orbit coupling", "program": "dft", "known_error": "In our tests on 54 crystals with direct gaps over 1.2 eV, it missed the refractive index measured below the gap by 3% on average, while Abbe numbers were about a quarter too high, and absorption near the edge was often only half the measured."}, "notes": ["If p, d or f levels of Ir and Tl form a band edge, spin–orbit coupling mixes them, which can brighten a weak or forbidden transition, though not one that parity forbids, and can shrink the spread between polarisations.", "The onsets share the error of HSE06's gap. In our tests on nine compounds of Pd, Pt or Ir without moments, none an oxide, fluoride or chloride, HSE06 missed the measured gap by 0.3 eV on average, either way.", "Coordinates of k are in the reciprocal axes of the conventional cell.", "The remaining notes are on the crystal's structure and ground state.", "The gap in r²SCAN is typically 20 to 30% too narrow, by our tests.", "With spin–orbit coupling a gap in r²SCAN is usually too narrow, so it needn't be nearer the real one than the gap without."], "caution": "Some of these results are doubtful; see the notes after them.", "structure": {"cell": {"a": 4.872, "c": 5.714}, "sites": [["Ir", "1a", 0, 0, 0], ["Cd", "1c", "1/3", "2/3", 0], ["Tl", "1f", "2/3", "1/3", 0.5], ["H", "6l", 0.2785, 0.0277, 0.8167]], "relaxed_in": "r²SCAN", "starting_structure": "a calculated one from the Alexandria database"}, "values": {"refractive_index_at_long_wavelengths": 2.33, "electronic_permittivity": 5.41, "refractive_index_at_589_nm": 2.45, "refractive_index_at_589_nm_by_polarisation": {"across c": 2.43, "along c": 2.47}, "birefringence_at_long_wavelengths": 0.034, "birefringence_at_589_nm": 0.043, "abbe_number": null, "onset_of_direct_absorption_at_1_per_μm_eV": 3.64, "onset_above_band_gap_eV": 1.42, "onset_of_direct_absorption_at_10_per_μm_eV": 4.22, "direct_absorption_at_589_nm_per_μm": 0, "efficiency_of_an_ideal_solar_cell_0.5_μm_thick_by_direct_absorption_percent": 1.0}, "ground_state": {"method": "r²SCAN", "program": "dft", "energy_above_hull_meV_per_atom": 0, "magnetic_order": "none"}, "notes_on_the_results": {"notes": ["Every transition is moved up by 0.86 eV, which makes the least direct gap 3.03 eV, as in HSE06. The band gap in HSE06 is 2.23 eV, and without phonons nothing is absorbed between the two.", "The transition across r²SCAN's least direct gap, at a point near k = (0.33, 0.33, 0.46), is weak: its Kane energy 2|p|²/m is 0.06 eV, as a mean over polarisations (0.08 across c and 0.00 along c). The first transition at that point whose mean Kane energy is 1 eV or more lies 1.76 eV higher.", "Direct absorption that is under 1 per μm, but can still matter in a thick piece, begins at the least direct gap of 3.03 eV.", "Some polarisation reaches 1 per μm at 3.53 eV, and at 3.72 eV all of them do, a spread of 0.19 eV. By axis, it is first reached at 3.53 eV across c and 3.72 eV along c.", "Up to 10 eV, the mean ε₂, smoothed by 0.1 eV, has peaks of 9.0 at 4.9 eV and 12 at 5.7 eV.", "The mean index rises by 0.0972 from 656 to 486 nm, for an Abbe number of 14.9, which doesn't count, since with phonons the crystal would absorb some of that light across its indirect gap.", "Sunlight (AM1.5G) offers 10.2 mA/cm² above the band gap of 2.23 eV, of which a film 500 nm thick on a mirror, with no reflection at its front, absorbs 0.6 by direct transitions. With only the radiative loss of a perfect absorber with that gap, a film's efficiency would be 1.0%. With so indirect a gap a real film also absorbs with a phonon's help, as silicon does, and could be far more efficient.", "Spin–orbit coupling, which is left out, narrows the least direct gap by 0.50 eV, and may move the onsets by as much. A solar cell's efficiency could be far from this one."]}, "run_times": {"this_property": ["HSE06 single point with band energies (9 atoms, 81 k-points, bands at 3 k-points): 14 s on 16 vCPUs (AMD EPYC).", "r²SCAN single point with independent-particle optics (9 atoms, 180 k-points, 60 bands, k·p interpolation between the k-points): 33 s on 4 vCPUs (Intel Xeon).", "r²SCAN single point with independent-particle optics (9 atoms, 180 k-points, 1 k-point for the optics, 19 empty bands): 11 s on 4 vCPUs (Intel Xeon).", "Together these used 6.7 vCPU-minutes."]}}